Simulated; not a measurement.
{"formula": "BaGa2Sb2", "space_group": "Pnma", "property": "orbital make-up of the electronic states", "method": {"name": "r²SCAN+rVV10, with Löwdin's projections of the states", "program": "our DFT code", "known_error": "In our tests on 61 crystals, our DFT code and VASP agreed within 0.05 eV on a centre and 1 point on a share nine times in ten, but another choice of orbitals often changes a share by 10 to 60% of itself, and typically moves a centre by 0.1 eV, or by 0.3 for an early metal's d and 0.7 for a metal's p."}, "notes": ["Our DFT code projects the states on free atoms' orbitals, made orthogonal by Löwdin's method, and our own script averages over energy, so counts and shares are approximate.", "A shell's centre is the mean energy of the middle 80% of its filled states, over all its element's atoms, and its marks are the means around their 10% and 90% points. Its count includes its share of the bonds, so a formally empty shell has one too.", "Energies are from the valence-band top, and states are counted down to −17 eV. A shell may have gaps between its marks, so its centre is a mean and needn't be a level. Weight in a distant band can pull a mark far out, and the centre too.", "The shares of the highest filled and the lowest empty state are means over any states that are degenerate with them. Those within 0.3 eV can differ, since a flatter band nearby can outweigh that state.", "The rest of the states lies in shells that aren't named, such as most elements' outer s, or in no orbital, as between the atoms. Most metals' empty p shells aren't projected on, so their neighbours' counts and shares take in part of that weight.", "The empty d shell of Ba is projected on for the shares, and not for the counts.", "The d shell of Ba is wide enough to take in part of the neighbours' states, so its weight in the filled states can be too high.", "These states are calculated without spin–orbit coupling, which would split Ba 5p and Sb 5p."], "caution": "The crystal's structure or ground state is in some doubt; see the notes after the results.", "values": {"filled_shells": {"Ba 5p": {"electrons_per_atom": 6.0, "centre_eV": -13.94, "lower_mark_eV": -14.1, "upper_mark_eV": -13.2}, "Ga 4s": {"electrons_per_atom": 1.2, "centre_eV": -6.74, "lower_mark_eV": -10.4, "upper_mark_eV": -3.3}, "Ga 4p": {"electrons_per_atom": 2.1, "centre_eV": null, "lower_mark_eV": null, "upper_mark_eV": -1.2}, "Sb 5s": {"electrons_per_atom": 1.6, "centre_eV": -9.15, "lower_mark_eV": -10.8, "upper_mark_eV": -4.8}, "Sb 5p": {"electrons_per_atom": 3.8, "centre_eV": -2.46, "lower_mark_eV": -6.0, "upper_mark_eV": -1.0}}, "shares_within_0.3_eV_of_the_valence_band_top_percent": {"Sb 5p": 61, "Ga 4p": 18, "Ba 5d": 9, "Ga 4s": 5, "Sb 5s": 2, "the rest": 4}, "shares_within_0.3_eV_of_the_conduction_band_bottom_percent": {"Ga 4p": 39, "Ga 4s": 20, "Sb 5p": 17, "Ba 5d": 11, "Sb 5s": 6, "the rest": 6}, "shares_of_the_highest_filled_state_percent": {"Sb 5p": 68, "Ga 4p": 14, "Ba 5d": 7, "Ga 4s": 4, "Sb 5s": 2, "the rest": 5}, "shares_of_the_lowest_empty_state_percent": {"Ga 4p": 42, "Ga 4s": 23, "Ba 5d": 15, "Sb 5p": 12, "Sb 5s": 4, "the rest": 5}}, "structure": {"cell": {"a": 25.543, "b": 4.437, "c": 10.262}, "sites": [["Ba", "4c", 0.0382, 0.25, 0.2198], ["Ba", "4c", 0.2926, 0.25, 0.9492], ["Ga", "4c", 0.0349, 0.25, 0.6036], ["Ga", "4c", 0.0791, 0.25, 0.8214], ["Ga", "4c", 0.2848, 0.25, 0.2972], ["Ga", "4c", 0.3181, 0.25, 0.5314], ["Sb", "4c", 0.171, 0.25, 0.6995], ["Sb", "4c", 0.1857, 0.25, 0.1854], ["Sb", "4c", 0.4212, 0.25, 0.4725], ["Sb", "4c", 0.4302, 0.25, 0.9797]], "relaxed_in": "r²SCAN+rVV10", "starting_structure": "a measured one from the Crystallography Open Database"}, "ground_state": {"method": "r²SCAN+rVV10", "program": "our DFT code", "energy_above_hull_meV_per_atom": 0, "magnetic_order": "none"}, "notes_on_the_results": {"notes": ["Part of Ga 4p lies far down, among the s bands, which pull its lower mark down to −10.0 eV, and can pull its centre too, which comes out at −3.84 eV, so neither is given as a value.", "The highest energy at which Ba 5p holds most of the states is −13.60 eV, and the next band begins 2.20 eV above that.", "The remaining notes are on the crystal's structure and ground state.", "Learned potentials relaxed some other structures of this formula and put them higher, and DFT didn't calculate them, so one may still be lower.", "The ground state's band edges weren't searched for again with spin–orbit coupling, so its gap with that may be too wide.", "In r²SCAN+rVV10, a gap as narrow as this crystal's is often half the real one, or less."]}, "run_times": {"this_property": ["Our DFT code, r²SCAN+rVV10 single point with density of states, 2 runs (40 atoms, 63 k-points, 234-point k-mesh for the density of states): 6.9 to 7.1 min each on 16 vCPUs (AMD EPYC).", "Of these, the runs added for the analysis of the shells (methods run: r²SCAN+rVV10) used 1.9 vCPU-hours.", "Of these, the runs added for the analysis of the band edges (methods run: r²SCAN+rVV10) used 1.8 vCPU-hours.", "A calculation may also rest on runs that weren't added for it."]}}